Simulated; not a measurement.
{"formula": "LaHfSe3", "space_group": "C2/m", "property": "orbital make-up of the electronic states", "method": {"name": "r²SCAN+rVV10, with Löwdin's projections of the states", "program": "our DFT code", "known_error": "In our tests on 61 crystals, our DFT code and VASP agreed within 0.05 eV on a centre and 1 point on a share nine times in ten, but another choice of orbitals often changes a share by 10 to 60% of itself, and typically moves a centre by 0.1 eV, or by 0.3 for an early metal's d and 0.7 for a metal's p."}, "notes": ["Our DFT code projects the states on free atoms' orbitals, made orthogonal by Löwdin's method, and our own script averages over energy, so counts and shares are approximate.", "A shell's centre is the mean energy of the middle 80% of its filled states, over all its element's atoms, and its marks are the means around their 10% and 90% points. Its count includes its share of the bonds, so a formally empty shell has one too.", "Energies are from the Fermi level, and states are counted down to −12 eV, or −17 for La 5d, Hf 5d and Se 4p. A shell may have gaps between its marks, so its centre is a mean and needn't be a level. Weight in a distant band can pull a mark far out, and the centre too.", "Densities of states are of both spins, and are converged to about 5%, except beside narrow peaks and in dips. Those at the Fermi level are averaged over about 0.1 eV, so beside a steep edge they take in its tail.", "The rest of the states lies in shells that aren't named, such as most elements' outer s, or in no orbital, as between the atoms. Most metals' empty p shells aren't projected on, so their neighbours' counts and shares take in part of that weight.", "The d shell of La is wide enough to take in part of the neighbours' states, so its weight in the filled states and at the Fermi level can be too high.", "The f shell of La is empty in the free atom, so its count is mixed in from other states, and its weight in the filled states and at the Fermi level depends much on the projection.", "These states are calculated without spin–orbit coupling, which would split Hf 5d and Se 4p."], "caution": "The crystal's structure or ground state is in some doubt; see the notes after the results.", "values": {"filled_shells": {"La 5d": {"electrons_per_atom": 1.9, "centre_eV": null, "lower_mark_eV": null, "upper_mark_eV": -0.8}, "La 4f": {"electrons_per_atom": 0.2, "centre_eV": -2.87, "lower_mark_eV": -4.7, "upper_mark_eV": -0.5}, "Hf 5d": {"electrons_per_atom": 2.8, "centre_eV": null, "lower_mark_eV": null, "upper_mark_eV": -0.2}, "Se 4p": {"electrons_per_atom": 4.5, "centre_eV": -3.87, "lower_mark_eV": -5.6, "upper_mark_eV": -2.4}}, "states_at_the_fermi_level_per_eV_per_atom": 0.35, "mean_states_per_eV_per_atom_in_ranges_from_the_fermi_level": {"−1.5 to 0 eV": 0.13, "−0.3 to 0 eV": 0.44, "0 to 0.3 eV": 0.36, "0 to 1.5 eV": 0.6}, "shares_at_the_fermi_level_percent": {"Hf 5d": 59, "La 5d": 20, "Se 4p": 12, "La 4f": 4, "the rest": 5}, "states_at_the_fermi_level_per_eV_per_atom_of_its_element": {"La 5d": 0.35, "La 4f": 0.077, "Hf 5d": 1.02, "Se 4p": 0.07}}, "structure": {"cell": {"a": 15.034, "b": 3.921, "c": 8.707, "beta": 91.14}, "sites": [["La", "4i", 0.1075, 0, 0.4066], ["Hf", "4i", 0.3066, 0, 0.1421], ["Se", "4i", 0.1349, 0, 0.0406], ["Se", "4i", 0.2486, 0, 0.6679], ["Se", "4i", 0.4528, 0, 0.3257]], "relaxed_in": "r²SCAN+rVV10", "starting_structure": "a calculated one from the Alexandria database"}, "ground_state": {"method": "r²SCAN+rVV10", "program": "our DFT code", "energy_above_hull_meV_per_atom": 87, "magnetic_order": "antiferromagnetic", "kind_of_order_is_decided_in_this_method": false}, "notes_on_the_results": {"notes": ["Part of La 5d lies far down, among the s bands, which pull its lower mark down to −11.5 eV, and can pull its centre too, which comes out at −4.15 eV, so neither is given as a value.", "Part of Hf 5d lies far down, among the s bands, which pull its lower mark down to −10.6 eV, and can pull its centre too, which comes out at −3.98 eV, so neither is given as a value.", "Within 1.5 eV of the Fermi level the density of states, per eV and atom and averaged over about 0.1 eV, is highest (1.76) at the upper end of that range. Unaveraged, it is under 0.002, as in a gap or a very light band, from about −1.42 to −1.12 eV.", "The remaining notes are on the crystal's structure and ground state.", "The magnetic order is undecided, since the lowest states are too close to rank with confidence. DFT often gives a metal weak moments that the real one lacks, so this one's may not be real."]}, "run_times": {"this_property": ["Our DFT code, r²SCAN+rVV10 single point with density of states (20 atoms, 243 k-points, 1,156-point k-mesh for the density of states, spin-polarised): 9.2 min on 16 vCPUs (Intel Xeon)."]}}